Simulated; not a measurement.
{"material": "amorphous Si₀.₉Zr₀.₁O₂ on GaN", "family": "amorphous insulators on GaN and silicon carbide", "design": {"channel": "GaN", "host": "Si", "guest": "Zr", "share": 0.1, "nitrogen": 0}, "what": "one periodic stack of amorphous Si₀.₉Zr₀.₁O₂ and GaN(0001), with two interfaces", "formula": "Ga120Zr4H18N120O89Si36", "method": "Quenched from the melt with the learned potential PET-MAD, and partly relaxed in r²SCAN with the channel's inner planes held. The barriers use this stack's line-up, HSE06 edges for the channel, and dielectric-dependent PBE0 edges for the vibrating glass. The channel is two mirrored halves, whose backs are capped with hydrogen and face each other across a gap.", "check_against_measurements": {"summary": "Barriers for holes were compared with 18 photoemission values from three groups, mostly of simple oxides on GaN. A change of insulator within one group's values was 0.63 eV off, against 1.03 eV for predicting no change, but among the metal oxides alone it was hardly better than predicting no change. Barriers for electrons failed the same check (1.6 eV off, no better than no change), and oxynitrides, the interface's own dipole and the other properties are unchecked.", "properties": {"barrier for holes": {"bar": "missed, with an error in a change of 0.63 eV, where 0.5 was allowed and predicting no change gives 1.03", "least_change_taken_as_resolved": "0.65 eV"}}, "failed": {"barrier for electrons": "an error in a change of 1.63 eV, against a bar of 0.50 and 1.60 for predicting no change"}}, "known_limit": "Against 12 measured cases on GaN and SiC, ten of this method's conduction edges were within about 0.8 eV, as often high as low. MgO's was about 3 eV too low, and that of an oxide of Al and Ti 1.5 eV too high. So a change in the barrier for electrons between insulators was no better than predicting none.", "caveats": ["By our own rule, a cell is partly crystallised if its cations' strongest Bragg peak is over half a perfect crystal's. Glassy ones have 0.15 to 0.4 of it, and some lie between.", "The hybrid's gaps of these glasses can miss those of real films by about 2 eV either way. Silica's is 9.9 eV against a measured 8.9 (Afanas'ev and Stesmans, 2000), and MgO's barriers on GaN are 2.3 eV for holes and 0.1 for electrons, against a measured 1.2 and 2.8 (Supardan and colleagues, 2019)."], "against_photoemission": "This very pair wasn't compared. In the check's SiO₂ on GaN, the barrier for holes is within 0.1 eV of the median of 2 series of measurements (whose values span 1.2 eV). This design may miss by another amount.", "quench_ps": 13.8, "partly_crystallised": false, "strongest_bragg_peak_of_the_cations": 0.245, "barriers_ev": {"electrons": 3.415, "holes": 2.821}, "r2scan_gap_at_one_k_point_ev": 2.404, "largest_force_left_ev_angstrom": 0.041, "structure_from_learned_potential": {"lattice_angstrom": [[9.567, 5.524, 0.0], [-9.567, 5.524, 0.0], [0.0, 0.0, 47.376]], "sites_fractional": [["Ga", 0.9994, 0.5015, 0.593], ["Ga", 0.1792, 0.8386, 0.5926], ["Ga", 0.0198, 0.0005, 0.5987], ["Ga", 0.1702, 0.3336, 0.5953], ["Ga", 0.3252, 0.6678, 0.5958], ["Ga", 0.3448, 0.1652, 0.5885], ["Ga", 0.5049, 0.5064, 0.5918], ["Ga", 0.6728, 0.8406, 0.5874], ["Ga", 0.4887, 0.9865, 0.5932], ["Ga", 0.6614, 0.3235, 0.5865], ["Ga", 0.8378, 0.6677, 0.5904], ["Ga", 0.8343, 0.1711, 0.5918], ["N", 0.1595, 0.6597, 0.5776], ["N", 0.3372, 0.9992, 0.5746], ["N", 0.174, 0.1699, 0.5807], ["N", 0.3336, 0.5011, 0.5811], ["N", 0.5016, 0.825, 0.5781], ["N", 0.5052, 0.3423, 0.5773], ["N", 0.6734, 0.6722, 0.5783], ["N", 0.8436, 0.0056, 0.5808], ["N", 0.6608, 0.1584, 0.5772], ["N", 0.8291, 0.4951, 0.5794], ["N", 0.0003, 0.8322, 0.5792], ["N", 0.0059, 0.3363, 0.5803], ["Ga", 0.1668, 0.6668, 0.5376], ["Ga", 0.3337, 0.9987, 0.5358], ["Ga", 0.1664, 0.1667, 0.5387], ["Ga", 0.3323, 0.5007, 0.5388], ["Ga", 0.4984, 0.8319, 0.5374], ["Ga", 0.4997, 0.3343, 0.5363], ["Ga", 0.6675, 0.667, 0.5367], ["Ga", 0.8365, 0.0017, 0.5382], ["Ga", 0.6648, 0.1635, 0.5367], ["Ga", 0.8344, 0.5003, 0.537], ["Ga", 0.0017, 0.8351, 0.5382], ["Ga", 0.0019, 0.3348, 0.5383], ["N", 0.0, 0.5, 0.5239], ["N", 0.1667, 0.8333, 0.5239], ["N", 0.0, 0.0, 0.5239], ["N", 0.1667, 0.3333, 0.5239], ["N", 0.3333, 0.6667, 0.5239], ["N", 0.3333, 0.1667, 0.5239], ["N", 0.5, 0.5, 0.5239], ["N", 0.6667, 0.8333, 0.5239], ["N", 0.5, 0.0, 0.5239], ["N", 0.6667, 0.3333, 0.5239], ["N", 0.8333, 0.6667, 0.5239], ["N", 0.8333, 0.1667, 0.5239], ["Ga", 0.0, 0.5, 0.4826], ["Ga", 0.1667, 0.8333, 0.4826], ["Ga", 0.0, 0.0, 0.4826], ["Ga", 0.1667, 0.3333, 0.4826], ["Ga", 0.3333, 0.6667, 0.4826], ["Ga", 0.3333, 0.1667, 0.4826], ["Ga", 0.5, 0.5, 0.4826], ["Ga", 0.6667, 0.8333, 0.4826], ["Ga", 0.5, 0.0, 0.4826], ["Ga", 0.6667, 0.3333, 0.4826], ["Ga", 0.8333, 0.6667, 0.4826], ["Ga", 0.8333, 0.1667, 0.4826], ["N", 0.1667, 0.6667, 0.4691], ["N", 0.3333, 1.0, 0.4691], ["N", 0.1667, 0.1667, 0.4691], ["N", 0.3333, 0.5, 0.4691], ["N", 0.5, 0.8333, 0.4691], ["N", 0.5, 0.3333, 0.4691], ["N", 0.6667, 0.6667, 0.4691], ["N", 0.8333, 1.0, 0.4691], ["N", 0.6667, 0.1667, 0.4691], ["N", 0.8333, 0.5, 0.4691], ["N", 0.0, 0.8333, 0.4691], ["N", 1.0, 0.3333, 0.4691], ["Ga", 0.1667, 0.6667, 0.4278], ["Ga", 0.3333, 1.0, 0.4278], ["Ga", 0.1667, 0.1667, 0.4278], ["Ga", 0.3333, 0.5, 0.4278], ["Ga", 0.5, 0.8333, 0.4278], ["Ga", 0.5, 0.3333, 0.4278], ["Ga", 0.6667, 0.6667, 0.4278], ["Ga", 0.8333, 1.0, 0.4278], ["Ga", 0.6667, 0.1667, 0.4278], ["Ga", 0.8333, 0.5, 0.4278], ["Ga", 0.0, 0.8333, 0.4278], ["Ga", 1.0, 0.3333, 0.4278], ["N", 0.0, 0.5, 0.4143], ["N", 0.1667, 0.8333, 0.4143], ["N", 0.0, 0.0, 0.4143], ["N", 0.1667, 0.3333, 0.4143], ["N", 0.3333, 0.6667, 0.4143], ["N", 0.3333, 0.1667, 0.4143], ["N", 0.5, 0.5, 0.4143], ["N", 0.6667, 0.8333, 0.4143], ["N", 0.5, 0.0, 0.4143], ["N", 0.6667, 0.3333, 0.4143], ["N", 0.8333, 0.6667, 0.4143], ["N", 0.8333, 0.1667, 0.4143], ["Ga", 0.0, 0.5, 0.373], ["Ga", 0.1667, 0.8333, 0.373], ["Ga", 0.0, 0.0, 0.373], ["Ga", 0.1667, 0.3333, 0.373], ["Ga", 0.3333, 0.6667, 0.373], ["Ga", 0.3333, 0.1667, 0.373], ["Ga", 0.5, 0.5, 0.373], ["Ga", 0.6667, 0.8333, 0.373], ["Ga", 0.5, 0.0, 0.373], ["Ga", 0.6667, 0.3333, 0.373], ["Ga", 0.8333, 0.6667, 0.373], ["Ga", 0.8333, 0.1667, 0.373], ["N", 0.1667, 0.6667, 0.3594], ["N", 0.3333, 1.0, 0.3594], ["N", 0.1667, 0.1667, 0.3594], ["N", 0.3333, 0.5, 0.3594], ["N", 0.5, 0.8333, 0.3594], ["N", 0.5, 0.3333, 0.3594], ["N", 0.6667, 0.6667, 0.3594], ["N", 0.8333, 1.0, 0.3594], ["N", 0.6667, 0.1667, 0.3594], ["N", 0.8333, 0.5, 0.3594], ["N", 0.0, 0.8333, 0.3594], ["N", 1.0, 0.3333, 0.3594], ["H", 0.3333, 1.0, 0.3379], ["H", 0.1667, 0.1667, 0.3379], ["H", 0.3333, 0.5, 0.3379], ["H", 0.5, 0.8333, 0.3379], ["H", 0.6667, 0.6667, 0.3379], ["H", 0.6667, 0.1667, 0.3379], ["H", 0.8333, 0.5, 0.3379], ["H", 0.0, 0.8333, 0.3379], ["H", 1.0, 0.3333, 0.3379], ["Ga", 0.0143, 0.5111, 0.0028], ["Ga", 0.1625, 0.8408, 0.9973], ["Ga", 0.9944, 0.9944, 0.0024], ["Ga", 0.1534, 0.3291, 0.0002], ["Ga", 0.3287, 0.674, 0.9994], ["Ga", 0.3315, 0.1625, 0.0029], ["Ga", 0.4943, 0.4895, 0.9971], ["Ga", 0.6721, 0.835, 0.9993], ["Ga", 0.4931, 0.9816, 0.0004], ["Ga", 0.6737, 0.3339, 0.9967], ["Ga", 0.8543, 0.6707, 0.9994], ["Ga", 0.8478, 0.1696, 0.0012], ["N", 0.1736, 0.6823, 0.0156], ["N", 0.3377, 0.0015, 0.0139], ["N", 0.1668, 0.1669, 0.013], ["N", 0.3282, 0.4992, 0.0107], ["N", 0.5033, 0.8245, 0.0153], ["N", 0.5043, 0.3291, 0.0125], ["N", 0.6709, 0.6605, 0.009], ["N", 0.8323, 0.0011, 0.0151], ["N", 0.6678, 0.1598, 0.0089], ["N", 0.8356, 0.4965, 0.0132], ["N", 0.0017, 0.835, 0.0163], ["N", 0.9982, 0.3384, 0.0164], ["Ga", 0.1685, 0.6699, 0.0554], ["Ga", 0.3328, 0.9986, 0.0548], ["Ga", 0.1665, 0.1666, 0.055], ["Ga", 0.3328, 0.5008, 0.0535], ["Ga", 0.5001, 0.8317, 0.0553], ["Ga", 0.5016, 0.3334, 0.0543], ["Ga", 0.6677, 0.6659, 0.0531], ["Ga", 0.8326, 0.9998, 0.0555], ["Ga", 0.6665, 0.1659, 0.0534], ["Ga", 0.8334, 0.4996, 0.0544], ["Ga", 0.0008, 0.8326, 0.0558], ["Ga", 0.9998, 0.3341, 0.0563], ["N", 0.0, 0.5, 0.0683], ["N", 0.1667, 0.8333, 0.0683], ["N", 0.0, 0.0, 0.0683], ["N", 0.1667, 0.3333, 0.0683], ["N", 0.3333, 0.6667, 0.0683], ["N", 0.3333, 0.1667, 0.0683], ["N", 0.5, 0.5, 0.0683], ["N", 0.6667, 0.8333, 0.0683], ["N", 0.5, 0.0, 0.0683], ["N", 0.6667, 0.3333, 0.0683], ["N", 0.8333, 0.6667, 0.0683], ["N", 0.8333, 0.1667, 0.0683], ["Ga", 0.0, 0.5, 0.1096], ["Ga", 0.1667, 0.8333, 0.1096], ["Ga", 0.0, 0.0, 0.1096], ["Ga", 0.1667, 0.3333, 0.1096], ["Ga", 0.3333, 0.6667, 0.1096], ["Ga", 0.3333, 0.1667, 0.1096], ["Ga", 0.5, 0.5, 0.1096], ["Ga", 0.6667, 0.8333, 0.1096], ["Ga", 0.5, 0.0, 0.1096], ["Ga", 0.6667, 0.3333, 0.1096], ["Ga", 0.8333, 0.6667, 0.1096], ["Ga", 0.8333, 0.1667, 0.1096], ["N", 0.1667, 0.6667, 0.1232], ["N", 0.3333, 1.0, 0.1232], ["N", 0.1667, 0.1667, 0.1232], ["N", 0.3333, 0.5, 0.1232], ["N", 0.5, 0.8333, 0.1232], ["N", 0.5, 0.3333, 0.1232], ["N", 0.6667, 0.6667, 0.1232], ["N", 0.8333, 1.0, 0.1232], ["N", 0.6667, 0.1667, 0.1232], ["N", 0.8333, 0.5, 0.1232], ["N", 0.0, 0.8333, 0.1232], ["N", 1.0, 0.3333, 0.1232], ["Ga", 0.1667, 0.6667, 0.1645], ["Ga", 0.3333, 1.0, 0.1645], ["Ga", 0.1667, 0.1667, 0.1645], ["Ga", 0.3333, 0.5, 0.1645], ["Ga", 0.5, 0.8333, 0.1645], ["Ga", 0.5, 0.3333, 0.1645], ["Ga", 0.6667, 0.6667, 0.1645], ["Ga", 0.8333, 1.0, 0.1645], ["Ga", 0.6667, 0.1667, 0.1645], ["Ga", 0.8333, 0.5, 0.1645], ["Ga", 0.0, 0.8333, 0.1645], ["Ga", 1.0, 0.3333, 0.1645], ["N", 0.0, 0.5, 0.178], ["N", 0.1667, 0.8333, 0.178], ["N", 0.0, 0.0, 0.178], ["N", 0.1667, 0.3333, 0.178], ["N", 0.3333, 0.6667, 0.178], ["N", 0.3333, 0.1667, 0.178], ["N", 0.5, 0.5, 0.178], ["N", 0.6667, 0.8333, 0.178], ["N", 0.5, 0.0, 0.178], ["N", 0.6667, 0.3333, 0.178], ["N", 0.8333, 0.6667, 0.178], ["N", 0.8333, 0.1667, 0.178], ["Ga", 0.0, 0.5, 0.2193], ["Ga", 0.1667, 0.8333, 0.2193], ["Ga", 0.0, 0.0, 0.2193], ["Ga", 0.1667, 0.3333, 0.2193], ["Ga", 0.3333, 0.6667, 0.2193], ["Ga", 0.3333, 0.1667, 0.2193], ["Ga", 0.5, 0.5, 0.2193], ["Ga", 0.6667, 0.8333, 0.2193], ["Ga", 0.5, 0.0, 0.2193], ["Ga", 0.6667, 0.3333, 0.2193], ["Ga", 0.8333, 0.6667, 0.2193], ["Ga", 0.8333, 0.1667, 0.2193], ["N", 0.1667, 0.6667, 0.2328], ["N", 0.3333, 1.0, 0.2328], ["N", 0.1667, 0.1667, 0.2328], ["N", 0.3333, 0.5, 0.2328], ["N", 0.5, 0.8333, 0.2328], ["N", 0.5, 0.3333, 0.2328], ["N", 0.6667, 0.6667, 0.2328], ["N", 0.8333, 1.0, 0.2328], ["N", 0.6667, 0.1667, 0.2328], ["N", 0.8333, 0.5, 0.2328], ["N", 0.0, 0.8333, 0.2328], ["N", 1.0, 0.3333, 0.2328], ["H", 0.3333, 1.0, 0.2543], ["H", 0.1667, 0.1667, 0.2543], ["H", 0.3333, 0.5, 0.2543], ["H", 0.5, 0.8333, 0.2543], ["H", 0.6667, 0.6667, 0.2543], ["H", 0.6667, 0.1667, 0.2543], ["H", 0.8333, 0.5, 0.2543], ["H", 0.0, 0.8333, 0.2543], ["H", 1.0, 0.3333, 0.2543], ["O", 0.8631, 0.5063, 0.8581], ["O", 0.2507, 0.105, 0.733], ["O", 0.9678, 0.8345, 0.9212], ["O", 0.8193, 0.7065, 0.8768], ["O", 0.81, 0.2363, 0.626], ["Si", 0.8968, 0.1657, 0.8848], ["O", 0.7494, 0.5752, 0.9267], ["O", 0.7697, 0.4459, 0.6589], ["O", 0.5071, 0.4747, 0.8381], ["Si", 0.288, 0.981, 0.7342], ["O", 0.3816, 0.47, 0.6893], ["O", 0.0015, 0.6825, 0.9705], ["O", 0.2507, 0.1496, 0.6579], ["Si", 0.9126, 0.32, 0.717], ["O", 0.0718, 0.6446, 0.7315], ["O", 0.2296, 0.6721, 0.6847], ["Si", 0.7782, 0.4442, 0.9301], ["O", 0.4285, 0.3952, 0.9628], ["O", 0.7684, 0.8915, 0.7027], ["O", 0.4662, 0.9272, 0.7854], ["O", 0.4789, 0.0169, 0.8799], ["O", 0.1327, 0.2806, 0.7603], ["O", 0.0477, 0.1881, 0.8145], ["Si", 0.3835, 0.4679, 0.9384], ["O", 0.4801, 0.8355, 0.9214], ["Si", 0.8942, 0.6629, 0.8525], ["O", 0.3083, 0.3241, 0.8013], ["Si", 0.07, 0.6163, 0.9485], ["O", 0.4556, 0.63, 0.9505], ["O", 0.6599, 0.6116, 0.6796], ["O", 0.561, 0.4584, 0.7842], ["O", 0.5319, 0.8217, 0.6784], ["O", 0.3148, 0.9497, 0.8292], ["Si", 0.4176, 0.8937, 0.8181], ["O", 0.2017, 0.7299, 0.9299], ["O", 0.0335, 0.6664, 0.7875], ["O", 0.5544, 0.5353, 0.6291], ["O", 0.3105, 0.6079, 0.6378], ["O", 0.9212, 0.9177, 0.9679], ["Si", 0.8082, 0.7257, 0.9108], ["O", 0.9962, 0.0585, 0.6343], ["O", 0.9473, 0.5099, 0.9279], ["O", 0.441, 0.4849, 0.9065], ["O", 0.4351, 0.5968, 0.7956], ["O", 0.9482, 0.1928, 0.9172], ["Si", 0.3806, 0.0609, 0.8962], ["O", 0.1671, 0.3257, 0.6374], ["Si", 0.0927, 0.1444, 0.8439], ["Si", 0.1434, 0.7111, 0.7621], ["Si", 0.118, 0.172, 0.6541], ["O", 0.7767, 0.3135, 0.7031], ["O", 0.4554, 0.0309, 0.7363], ["Si", 0.1583, 0.3101, 0.7939], ["O", 0.3401, 0.9638, 0.6627], ["O", 0.3739, 0.8494, 0.9713], ["Si", 0.2955, 0.6106, 0.7971], ["O", 0.9086, 0.3671, 0.7495], ["Si", 0.6827, 0.65, 0.6467], ["O", 0.6542, 0.8843, 0.9634], ["Si", 0.8683, 0.6015, 0.7925], ["Si", 0.1833, 0.925, 0.849], ["Si", 0.5777, 0.7834, 0.9372], ["Si", 0.2973, 0.0502, 0.6422], ["Zr", 0.2203, 0.4742, 0.6716], ["O", 0.2291, 0.9735, 0.8812], ["O", 0.929, 0.9892, 0.7447], ["Si", 0.6958, 0.8927, 0.6732], ["O", 0.7094, 0.3587, 0.9585], ["Si", 0.8018, 0.3548, 0.8715], ["O", 0.0109, 0.5645, 0.63], ["Si", 0.3594, 0.8558, 0.9369], ["Si", 0.4561, 0.4673, 0.806], ["Si", 0.648, 0.5058, 0.7555], ["Zr", 0.1002, 0.152, 0.7291], ["Si", 0.5605, 0.0215, 0.7596], ["O", 0.672, 0.172, 0.7726], ["O", 0.6552, 0.9605, 0.7454], ["O", 0.8069, 0.4323, 0.7939], ["O", 0.7661, 0.057, 0.6659], ["O", 0.8348, 0.6665, 0.6336], ["O", 0.7155, 0.8116, 0.6452], ["O", 0.731, 0.0571, 0.8814], ["O", 0.5495, 0.3499, 0.692], ["O", 0.1217, 0.0191, 0.8362], ["O", 0.175, 0.9573, 0.9661], ["O", 0.5735, 0.9838, 0.6286], ["Si", 0.6165, 0.0673, 0.8618], ["O", 0.6089, 0.1792, 0.6638], ["O", 0.2254, 0.274, 0.8594], ["O", 0.9262, 0.317, 0.8734], ["O", 0.835, 0.6601, 0.8209], ["O", 0.2127, 0.3784, 0.9355], ["O", 0.1194, 0.5314, 0.9692], ["O", 0.7276, 0.3478, 0.9017], ["O", 0.2082, 0.8804, 0.7073], ["O", 0.4335, 0.2238, 0.8925], ["O", 0.4267, 0.1546, 0.6218], ["O", 0.9681, 0.0953, 0.8665], ["Zr", 0.4148, 0.3703, 0.8733], ["O", 0.3243, 0.8257, 0.6149], ["Si", 0.0476, 0.9475, 0.9467], ["O", 0.5651, 0.9634, 0.835], ["Si", 0.9119, 0.5859, 0.6513], ["O", 0.5679, 0.5347, 0.7303], ["O", 0.6916, 0.7725, 0.9169], ["O", 0.2156, 0.8796, 0.7612], ["O", 0.3254, 0.7251, 0.8214], ["O", 0.7998, 0.6358, 0.7651], ["Si", 0.6727, 0.323, 0.6809], ["Si", 0.7665, 0.3357, 0.7659], ["Si", 0.799, 0.9933, 0.7298], ["O", 0.257, 0.6619, 0.768], ["O", 0.1171, 0.1069, 0.9338], ["O", 0.0611, 0.7642, 0.8507], ["O", 0.1014, 0.2085, 0.6867], ["O", 0.1647, 0.4554, 0.8031], ["O", 0.9938, 0.6735, 0.679], ["O", 0.1618, 0.9466, 0.6224], ["Si", 0.5322, 0.4867, 0.6976], ["O", 0.6802, 0.2304, 0.8523], ["O", 0.0502, 0.4122, 0.6983], ["Zr", 0.3792, 0.8125, 0.6552], ["O", 0.0153, 0.2213, 0.9709], ["Si", 0.124, 0.7148, 0.7007], ["Si", 0.6916, 0.1191, 0.6459], ["Si", 0.0731, 0.225, 0.9388], ["O", 0.673, 0.3791, 0.7463], ["O", 0.8875, 0.1605, 0.7203], ["O", 0.3767, 0.0053, 0.928]]}, "structure_after_r2scan": {"lattice_angstrom": [[9.567, 5.524, 0.0], [-9.567, 5.524, 0.0], [0.0, 0.0, 47.376]], "sites_fractional": [["Ga", 0.9978, 0.5028, 0.5931], ["Ga", 0.1771, 0.8399, 0.5929], ["Ga", 0.0167, 0.0014, 0.5986], ["Ga", 0.1688, 0.3342, 0.5951], ["Ga", 0.3223, 0.6674, 0.596], ["Ga", 0.3428, 0.1667, 0.5889], ["Ga", 0.5028, 0.5063, 0.5918], ["Ga", 0.6714, 0.8406, 0.5878], ["Ga", 0.4873, 0.9853, 0.593], ["Ga", 0.6607, 0.3244, 0.587], ["Ga", 0.836, 0.6683, 0.5903], ["Ga", 0.8328, 0.1719, 0.592], ["N", 0.1581, 0.6607, 0.5777], ["N", 0.3366, 0.0011, 0.5751], ["N", 0.1719, 0.1702, 0.5806], ["N", 0.3323, 0.5016, 0.581], ["N", 0.4998, 0.8245, 0.5782], ["N", 0.5042, 0.3426, 0.5774], ["N", 0.6718, 0.6724, 0.5784], ["N", 0.8417, 0.0062, 0.5808], ["N", 0.6597, 0.1591, 0.5773], ["N", 0.8278, 0.4962, 0.5793], ["N", 0.9986, 0.8329, 0.5792], ["N", 0.0042, 0.3373, 0.5804], ["Ga", 0.1665, 0.6668, 0.5377], ["Ga", 0.3337, 0.9991, 0.536], ["Ga", 0.1662, 0.1668, 0.5387], ["Ga", 0.332, 0.5008, 0.5388], ["Ga", 0.4983, 0.8318, 0.5375], ["Ga", 0.4997, 0.3344, 0.5364], ["Ga", 0.6673, 0.6672, 0.5368], ["Ga", 0.8362, 0.0018, 0.5383], ["Ga", 0.6647, 0.1637, 0.5368], ["Ga", 0.8342, 0.5003, 0.5371], ["Ga", 0.0014, 0.835, 0.5382], ["Ga", 0.0018, 0.335, 0.5384], ["N", 0.0, 0.5, 0.5239], ["N", 0.1667, 0.8333, 0.5239], ["N", 0.0, 0.0, 0.5239], ["N", 0.1667, 0.3333, 0.5239], ["N", 0.3333, 0.6667, 0.5239], ["N", 0.3333, 0.1667, 0.5239], ["N", 0.5, 0.5, 0.5239], ["N", 0.6667, 0.8333, 0.5239], ["N", 0.5, 0.0, 0.5239], ["N", 0.6667, 0.3333, 0.5239], ["N", 0.8333, 0.6667, 0.5239], ["N", 0.8333, 0.1667, 0.5239], ["Ga", 0.0, 0.5, 0.4826], ["Ga", 0.1667, 0.8333, 0.4826], ["Ga", 0.0, 0.0, 0.4826], ["Ga", 0.1667, 0.3333, 0.4826], ["Ga", 0.3333, 0.6667, 0.4826], ["Ga", 0.3333, 0.1667, 0.4826], ["Ga", 0.5, 0.5, 0.4826], ["Ga", 0.6667, 0.8333, 0.4826], ["Ga", 0.5, 0.0, 0.4826], ["Ga", 0.6667, 0.3333, 0.4826], ["Ga", 0.8333, 0.6667, 0.4826], ["Ga", 0.8333, 0.1667, 0.4826], ["N", 0.1667, 0.6667, 0.4691], ["N", 0.3333, 1.0, 0.4691], ["N", 0.1667, 0.1667, 0.4691], ["N", 0.3333, 0.5, 0.4691], ["N", 0.5, 0.8333, 0.4691], ["N", 0.5, 0.3333, 0.4691], ["N", 0.6667, 0.6667, 0.4691], ["N", 0.8333, 1.0, 0.4691], ["N", 0.6667, 0.1667, 0.4691], ["N", 0.8333, 0.5, 0.4691], ["N", 0.0, 0.8333, 0.4691], ["N", 1.0, 0.3333, 0.4691], ["Ga", 0.1667, 0.6667, 0.4278], ["Ga", 0.3333, 1.0, 0.4278], ["Ga", 0.1667, 0.1667, 0.4278], ["Ga", 0.3333, 0.5, 0.4278], ["Ga", 0.5, 0.8333, 0.4278], ["Ga", 0.5, 0.3333, 0.4278], ["Ga", 0.6667, 0.6667, 0.4278], ["Ga", 0.8333, 1.0, 0.4278], ["Ga", 0.6667, 0.1667, 0.4278], ["Ga", 0.8333, 0.5, 0.4278], ["Ga", 0.0, 0.8333, 0.4278], ["Ga", 1.0, 0.3333, 0.4278], ["N", 0.0, 0.5, 0.4143], ["N", 0.1667, 0.8333, 0.4143], ["N", 0.0, 0.0, 0.4143], ["N", 0.1667, 0.3333, 0.4143], ["N", 0.3333, 0.6667, 0.4143], ["N", 0.3333, 0.1667, 0.4143], ["N", 0.5, 0.5, 0.4143], ["N", 0.6667, 0.8333, 0.4143], ["N", 0.5, 0.0, 0.4143], ["N", 0.6667, 0.3333, 0.4143], ["N", 0.8333, 0.6667, 0.4143], ["N", 0.8333, 0.1667, 0.4143], ["Ga", 0.0, 0.5, 0.373], ["Ga", 0.1667, 0.8333, 0.373], ["Ga", 0.0, 0.0, 0.373], ["Ga", 0.1667, 0.3333, 0.373], ["Ga", 0.3333, 0.6667, 0.373], ["Ga", 0.3333, 0.1667, 0.373], ["Ga", 0.5, 0.5, 0.373], ["Ga", 0.6667, 0.8333, 0.373], ["Ga", 0.5, 0.0, 0.373], ["Ga", 0.6667, 0.3333, 0.373], ["Ga", 0.8333, 0.6667, 0.373], ["Ga", 0.8333, 0.1667, 0.373], ["N", 0.1667, 0.6667, 0.3594], ["N", 0.3333, 1.0, 0.3594], ["N", 0.1667, 0.1667, 0.3594], ["N", 0.3333, 0.5, 0.3594], ["N", 0.5, 0.8333, 0.3594], ["N", 0.5, 0.3333, 0.3594], ["N", 0.6667, 0.6667, 0.3594], ["N", 0.8333, 1.0, 0.3594], ["N", 0.6667, 0.1667, 0.3594], ["N", 0.8333, 0.5, 0.3594], ["N", 0.0, 0.8333, 0.3594], ["N", 1.0, 0.3333, 0.3594], ["H", 0.3333, 1.0, 0.3379], ["H", 0.1667, 0.1667, 0.3379], ["H", 0.3333, 0.5, 0.3379], ["H", 0.5, 0.8333, 0.3379], ["H", 0.6667, 0.6667, 0.3379], ["H", 0.6667, 0.1667, 0.3379], ["H", 0.8333, 0.5, 0.3379], ["H", 0.0, 0.8333, 0.3379], ["H", 1.0, 0.3333, 0.3379], ["Ga", 0.0122, 0.5097, 0.0024], ["Ga", 0.1616, 0.8409, 0.997], ["Ga", 0.9936, 0.994, 0.0025], ["Ga", 0.1521, 0.3282, 0.0003], ["Ga", 0.3306, 0.6749, 0.0003], ["Ga", 0.3307, 0.1632, 0.0025], ["Ga", 0.4924, 0.4894, 0.9971], ["Ga", 0.6717, 0.8359, 0.9991], ["Ga", 0.4919, 0.9831, 0.0002], ["Ga", 0.6733, 0.335, 0.997], ["Ga", 0.853, 0.671, 0.9993], ["Ga", 0.8472, 0.1697, 0.0008], ["N", 0.1728, 0.6812, 0.0152], ["N", 0.3362, 0.0021, 0.0138], ["N", 0.1659, 0.1668, 0.0131], ["N", 0.3272, 0.4991, 0.0109], ["N", 0.5034, 0.8267, 0.0153], ["N", 0.5036, 0.3298, 0.0124], ["N", 0.6696, 0.661, 0.0089], ["N", 0.8313, 0.0011, 0.0151], ["N", 0.6674, 0.1608, 0.009], ["N", 0.8355, 0.4972, 0.0134], ["N", 0.0013, 0.8347, 0.0164], ["N", 0.9977, 0.3382, 0.0164], ["Ga", 0.1681, 0.6698, 0.0552], ["Ga", 0.3326, 0.9989, 0.0548], ["Ga", 0.1664, 0.1666, 0.055], ["Ga", 0.3324, 0.5005, 0.0536], ["Ga", 0.5003, 0.8322, 0.0554], ["Ga", 0.5014, 0.3333, 0.0542], ["Ga", 0.6676, 0.666, 0.053], ["Ga", 0.8324, 0.9998, 0.0555], ["Ga", 0.6666, 0.1659, 0.0533], ["Ga", 0.8335, 0.4998, 0.0544], ["Ga", 0.0007, 0.8327, 0.0558], ["Ga", 0.9996, 0.3341, 0.0563], ["N", 0.0, 0.5, 0.0683], ["N", 0.1667, 0.8333, 0.0683], ["N", 0.0, 0.0, 0.0683], ["N", 0.1667, 0.3333, 0.0683], ["N", 0.3333, 0.6667, 0.0683], ["N", 0.3333, 0.1667, 0.0683], ["N", 0.5, 0.5, 0.0683], ["N", 0.6667, 0.8333, 0.0683], ["N", 0.5, 0.0, 0.0683], ["N", 0.6667, 0.3333, 0.0683], ["N", 0.8333, 0.6667, 0.0683], ["N", 0.8333, 0.1667, 0.0683], ["Ga", 0.0, 0.5, 0.1096], ["Ga", 0.1667, 0.8333, 0.1096], ["Ga", 0.0, 0.0, 0.1096], ["Ga", 0.1667, 0.3333, 0.1096], ["Ga", 0.3333, 0.6667, 0.1096], ["Ga", 0.3333, 0.1667, 0.1096], ["Ga", 0.5, 0.5, 0.1096], ["Ga", 0.6667, 0.8333, 0.1096], ["Ga", 0.5, 0.0, 0.1096], ["Ga", 0.6667, 0.3333, 0.1096], ["Ga", 0.8333, 0.6667, 0.1096], ["Ga", 0.8333, 0.1667, 0.1096], ["N", 0.1667, 0.6667, 0.1232], ["N", 0.3333, 1.0, 0.1232], ["N", 0.1667, 0.1667, 0.1232], ["N", 0.3333, 0.5, 0.1232], ["N", 0.5, 0.8333, 0.1232], ["N", 0.5, 0.3333, 0.1232], ["N", 0.6667, 0.6667, 0.1232], ["N", 0.8333, 1.0, 0.1232], ["N", 0.6667, 0.1667, 0.1232], ["N", 0.8333, 0.5, 0.1232], ["N", 0.0, 0.8333, 0.1232], ["N", 1.0, 0.3333, 0.1232], ["Ga", 0.1667, 0.6667, 0.1645], ["Ga", 0.3333, 1.0, 0.1645], ["Ga", 0.1667, 0.1667, 0.1645], ["Ga", 0.3333, 0.5, 0.1645], ["Ga", 0.5, 0.8333, 0.1645], ["Ga", 0.5, 0.3333, 0.1645], ["Ga", 0.6667, 0.6667, 0.1645], ["Ga", 0.8333, 1.0, 0.1645], ["Ga", 0.6667, 0.1667, 0.1645], ["Ga", 0.8333, 0.5, 0.1645], ["Ga", 0.0, 0.8333, 0.1645], ["Ga", 1.0, 0.3333, 0.1645], ["N", 0.0, 0.5, 0.178], ["N", 0.1667, 0.8333, 0.178], ["N", 0.0, 0.0, 0.178], ["N", 0.1667, 0.3333, 0.178], ["N", 0.3333, 0.6667, 0.178], ["N", 0.3333, 0.1667, 0.178], ["N", 0.5, 0.5, 0.178], ["N", 0.6667, 0.8333, 0.178], ["N", 0.5, 0.0, 0.178], ["N", 0.6667, 0.3333, 0.178], ["N", 0.8333, 0.6667, 0.178], ["N", 0.8333, 0.1667, 0.178], ["Ga", 0.0, 0.5, 0.2193], ["Ga", 0.1667, 0.8333, 0.2193], ["Ga", 0.0, 0.0, 0.2193], ["Ga", 0.1667, 0.3333, 0.2193], ["Ga", 0.3333, 0.6667, 0.2193], ["Ga", 0.3333, 0.1667, 0.2193], ["Ga", 0.5, 0.5, 0.2193], ["Ga", 0.6667, 0.8333, 0.2193], ["Ga", 0.5, 0.0, 0.2193], ["Ga", 0.6667, 0.3333, 0.2193], ["Ga", 0.8333, 0.6667, 0.2193], ["Ga", 0.8333, 0.1667, 0.2193], ["N", 0.1667, 0.6667, 0.2328], ["N", 0.3333, 1.0, 0.2328], ["N", 0.1667, 0.1667, 0.2328], ["N", 0.3333, 0.5, 0.2328], ["N", 0.5, 0.8333, 0.2328], ["N", 0.5, 0.3333, 0.2328], ["N", 0.6667, 0.6667, 0.2328], ["N", 0.8333, 1.0, 0.2328], ["N", 0.6667, 0.1667, 0.2328], ["N", 0.8333, 0.5, 0.2328], ["N", 0.0, 0.8333, 0.2328], ["N", 1.0, 0.3333, 0.2328], ["H", 0.3333, 1.0, 0.2543], ["H", 0.1667, 0.1667, 0.2543], ["H", 0.3333, 0.5, 0.2543], ["H", 0.5, 0.8333, 0.2543], ["H", 0.6667, 0.6667, 0.2543], ["H", 0.6667, 0.1667, 0.2543], ["H", 0.8333, 0.5, 0.2543], ["H", 0.0, 0.8333, 0.2543], ["H", 1.0, 0.3333, 0.2543], ["O", 0.8587, 0.5046, 0.8592], ["O", 0.24, 0.106, 0.7332], ["O", 0.9581, 0.8312, 0.9213], ["O", 0.8102, 0.7029, 0.8769], ["O", 0.807, 0.2372, 0.6262], ["Si", 0.8876, 0.1602, 0.8852], ["O", 0.738, 0.5715, 0.9266], ["O", 0.7651, 0.4474, 0.6592], ["O", 0.4974, 0.4743, 0.8375], ["Si", 0.2782, 0.9824, 0.7341], ["O", 0.375, 0.4713, 0.6893], ["O", 0.9969, 0.6836, 0.9703], ["O", 0.2372, 0.1416, 0.66], ["Si", 0.9043, 0.3218, 0.7168], ["O", 0.0618, 0.6463, 0.7314], ["O", 0.2229, 0.674, 0.6849], ["Si", 0.7717, 0.4436, 0.9298], ["O", 0.4212, 0.3948, 0.9629], ["O", 0.7636, 0.8934, 0.7026], ["O", 0.4582, 0.9283, 0.785], ["O", 0.4714, 0.0153, 0.8794], ["O", 0.122, 0.2807, 0.7608], ["O", 0.0362, 0.1871, 0.8153], ["Si", 0.3755, 0.4659, 0.9383], ["O", 0.4745, 0.8366, 0.9214], ["Si", 0.8878, 0.66, 0.8531], ["O", 0.2959, 0.3206, 0.8018], ["Si", 0.0629, 0.616, 0.948], ["O", 0.4457, 0.6284, 0.9502], ["O", 0.6546, 0.6143, 0.6797], ["O", 0.5467, 0.4504, 0.7835], ["O", 0.5256, 0.8204, 0.6785], ["O", 0.306, 0.9477, 0.829], ["Si", 0.4099, 0.8932, 0.8176], ["O", 0.1971, 0.731, 0.9302], ["O", 0.0245, 0.6682, 0.7875], ["O", 0.5488, 0.5378, 0.6292], ["O", 0.3018, 0.6069, 0.6381], ["O", 0.916, 0.9149, 0.9683], ["Si", 0.7989, 0.7225, 0.9108], ["O", 0.9911, 0.0606, 0.6341], ["O", 0.941, 0.5155, 0.9267], ["O", 0.4337, 0.4833, 0.9064], ["O", 0.4233, 0.5924, 0.7946], ["O", 0.937, 0.1854, 0.9178], ["Si", 0.3752, 0.0623, 0.8956], ["O", 0.1672, 0.3268, 0.6368], ["Si", 0.0824, 0.1399, 0.8441], ["Si", 0.1336, 0.7119, 0.7619], ["Si", 0.1125, 0.1738, 0.654], ["O", 0.766, 0.3115, 0.7035], ["O", 0.4458, 0.0333, 0.7361], ["Si", 0.1467, 0.3086, 0.7945], ["O", 0.3347, 0.9638, 0.663], ["O", 0.3716, 0.8541, 0.9711], ["Si", 0.2855, 0.6091, 0.7967], ["O", 0.9011, 0.3669, 0.7495], ["Si", 0.6774, 0.6519, 0.6468], ["O", 0.6474, 0.881, 0.9634], ["Si", 0.8595, 0.6016, 0.7928], ["Si", 0.175, 0.9237, 0.8488], ["Si", 0.5695, 0.7817, 0.9371], ["Si", 0.2895, 0.05, 0.643], ["Zr", 0.2112, 0.4715, 0.6717], ["O", 0.2235, 0.9776, 0.8808], ["O", 0.9222, 0.9935, 0.7448], ["Si", 0.6897, 0.8938, 0.6732], ["O", 0.708, 0.3613, 0.9588], ["Si", 0.796, 0.3517, 0.8719], ["O", 0.0054, 0.566, 0.63], ["Si", 0.3543, 0.858, 0.9368], ["Si", 0.4446, 0.4637, 0.8054], ["Si", 0.6393, 0.507, 0.7556], ["Zr", 0.0919, 0.1563, 0.7289], ["Si", 0.5516, 0.0237, 0.7592], ["O", 0.661, 0.1743, 0.7723], ["O", 0.6475, 0.9644, 0.7447], ["O", 0.7987, 0.4327, 0.7939], ["O", 0.759, 0.0585, 0.6665], ["O", 0.829, 0.6674, 0.6337], ["O", 0.7106, 0.8138, 0.6451], ["O", 0.7216, 0.0531, 0.8815], ["O", 0.5428, 0.3521, 0.6919], ["O", 0.11, 0.0142, 0.8357], ["O", 0.1696, 0.9571, 0.966], ["O", 0.57, 0.9848, 0.6287], ["Si", 0.6093, 0.0654, 0.8615], ["O", 0.603, 0.1811, 0.6634], ["O", 0.2168, 0.2678, 0.8596], ["O", 0.9196, 0.3127, 0.8741], ["O", 0.8278, 0.6575, 0.8217], ["O", 0.205, 0.3744, 0.9351], ["O", 0.1065, 0.5253, 0.9682], ["O", 0.7206, 0.3425, 0.9022], ["O", 0.1991, 0.8821, 0.7073], ["O", 0.4309, 0.226, 0.8918], ["O", 0.4174, 0.1602, 0.6231], ["O", 0.9593, 0.0896, 0.8672], ["Zr", 0.4072, 0.3702, 0.8729], ["O", 0.3214, 0.8266, 0.6151], ["Si", 0.0407, 0.9445, 0.9466], ["O", 0.5573, 0.9626, 0.8346], ["Si", 0.9063, 0.5875, 0.6512], ["O", 0.5609, 0.5372, 0.7303], ["O", 0.6829, 0.7698, 0.9169], ["O", 0.207, 0.8805, 0.7611], ["O", 0.3194, 0.7246, 0.821], ["O", 0.7877, 0.6379, 0.7663], ["Si", 0.6653, 0.3239, 0.6808], ["Si", 0.759, 0.3376, 0.7656], ["Si", 0.7917, 0.9958, 0.7295], ["O", 0.2457, 0.6607, 0.7679], ["O", 0.1096, 0.1034, 0.9336], ["O", 0.0547, 0.7625, 0.8518], ["O", 0.0965, 0.2198, 0.686], ["O", 0.155, 0.4548, 0.8037], ["O", 0.9871, 0.6766, 0.6789], ["O", 0.1568, 0.9462, 0.6227], ["Si", 0.5261, 0.4893, 0.6975], ["O", 0.6754, 0.2291, 0.8523], ["O", 0.0413, 0.4164, 0.6984], ["Zr", 0.3734, 0.8128, 0.6553], ["O", 0.0114, 0.2184, 0.9711], ["Si", 0.1167, 0.7164, 0.7006], ["Si", 0.6869, 0.1209, 0.646], ["Si", 0.0655, 0.2211, 0.9387], ["O", 0.6701, 0.3853, 0.7458], ["O", 0.881, 0.1625, 0.7198], ["O", 0.3708, 0.0069, 0.9275]]}, "definitions": "The barrier for holes is the channel's valence edge less the insulator's, and that for electrons is the insulator's conduction edge less the channel's. By our own rule, the glass's valence edge passes over one filled level for every 20 anions, which in oxides usually puts it 0.2 to 0.7 eV under the highest, and with nitrogen can put it further. Its conduction edge passes over up to as many empty levels that are spread over fewer than ten atoms.", "run_times": ["r²SCAN and HSE06 on the channel's crystal (4 atoms): 11 s on 16 vCPUs (Intel Xeon).", "melt, quench and vibrations of the glass with PET-MAD, 6 runs (114 atoms): 2,374 to 2,482 s each on 4 vCPUs (AMD EPYC).", "r²SCAN relaxation of the glass in the DFT code, 6 runs (114 atoms): 124 to 277 s each on 16 vCPUs (AMD EPYC, Intel Xeon).", "levels of the glass in the DFT code, once with HSE06 and twice with dielectric-dependent PBE0, 6 runs (114 atoms): 188 to 464 s each on 16 vCPUs (AMD EPYC, Intel Xeon).", "melt and quench of the insulator on the channel with PET-MAD, 10 runs (297 atoms): 1,053 to 2,272 s each on 16 vCPUs (AMD EPYC, Intel Xeon).", "r²SCAN relaxation of the stack in the DFT code, 10 runs (387 atoms): 348 to 521 s each on 16 vCPUs (AMD EPYC)."]}